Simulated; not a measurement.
{"formula": "VTe2", "space_group": "R-3m", "property": "band gap", "method": {"name": "HSE06, without phonons or spin–orbit coupling", "program": "dft", "known_error": "In our tests on 44 magnetic insulators of 3d metals, HSE06 missed the measured gap, mostly an edge of absorption, by 0.7 eV on average, and was usually too wide."}, "notes": ["Spin–orbit coupling, which is left out, may narrow or close this gap.", "In our tests on 257 tellurides, it took 0.2 eV off the gap in the median, and up to 0.6.", "HSE06's band edges were sought on its k-mesh, at points where the ground state's bands lie at or near their edges, and where its own levels pointed to a narrower gap. So a place that symmetry doesn't fix is usually taken from those bands, and is only rough.", "HSE06 can open a false gap in a magnetic chalcogenide, pnictide or intermetallic compound of V, Cr, Fe, Co or Ni that is really a metal, or make a real gap far too wide: in one of our tests three times the measured one.", "HSE06 with spin–orbit coupling isn't set up here for magnets.", "Coordinates of k are in the reciprocal axes of the conventional cell.", "The remaining notes are on the crystal's structure and ground state.", "r²SCAN+rVV10 can give a metal moments that are too large, or that the real one lacks, and can choose the wrong order."], "caution": "The crystal's structure or ground state is in some doubt; see the notes after the results.", "structure": {"cell": {"a": 3.618, "c": 82.852}, "sites": [["V", "6c", 0, 0, 0.0416], ["V", "6c", 0, 0, 0.4583], ["Te", "6c", 0, 0, 0.1041], ["Te", "6c", 0, 0, 0.1458], ["Te", "6c", 0, 0, 0.2708], ["Te", "6c", 0, 0, 0.3125]], "relaxed_in": "r²SCAN+rVV10", "starting_structure": "a calculated one from the Open Quantum Materials Database"}, "values": {"band_gap_eV": 0.05, "gap_type": "indirect", "valence_top_at": "near k = (0.06, 0.06, 0)", "conduction_bottom_at": "zone-boundary point k = (0, 0.5, 1)", "least_direct_gap_eV": 0.92, "least_direct_gap_at": "zone-boundary point k = (0, 0.5, 1)", "band_gap_with_spin_orbit_eV": null}, "ground_state": {"method": "r²SCAN+rVV10", "program": "dft", "energy_above_hull_meV_per_atom": 138, "band_gap_eV": 0.0, "band_gap_with_spin_orbit_eV": 0.0, "magnetic_order": "antiferromagnetic", "kind_of_order_is_decided_in_this_method": false}, "notes_on_the_results": {"notes": ["The remaining notes are on the crystal's structure and ground state.", "The crystal's relaxation moved far from the starting structure.", "The crystal's relaxation began in space group C222_1 with 12 atoms in the primitive cell, and ended within 0.03 Å of the higher symmetry of space group R-3m.", "The crystal lies 138 meV per atom above another structure of this formula, one built by analogy with a form of MnTe₂, in space group Pa-3.", "Another structure of this formula, one from the Materials Project in space group P-3m1, lies 34 meV per atom below the crystal.", "The magnetic order is undecided, since the lowest states are too close to rank with confidence.", "The ground state's bands, in r²SCAN+rVV10, touch or overlap only slightly, and that functional can close a real gap."]}, "run_times": {"this_property": ["HSE06 single point with band energies, 2 runs (12 atoms, 64 k-points, spin-polarised): 11 min (bands at 7 k-points) and 12 min (bands at 12 k-points) on 32 vCPUs (AMD EPYC).", "PBEsol+U single point, 4 runs (12 atoms, 16 k-points, spin-polarised): 27 to 52 s each on 4 vCPUs (AMD EPYC), summing to 3.0 min.", "PBEsol+U search for the lowest filling of the orbitals (12 atoms, 16 k-points, spin-polarised, light settings): 8.7 min on 4 vCPUs (AMD EPYC).", "HSE06 single point (12 atoms, 64 k-points, spin-polarised): 1.9 min on 32 vCPUs (AMD EPYC).", "Together these used 14 vCPU-hours."]}}